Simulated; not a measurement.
{"pair": "F–Cd", "atomic_numbers": [9, 48], "series": ["Short-range repulsion between F and another atom", "Short-range repulsion between Cd and another atom"], "about": "The energy of two neutral atoms as they're pushed together, over that of the separate atoms in the same method. It sets how an ion scatters and slows in plasma etching, sputtering and implantation. Each value is that of the lowest electronic state found with the nuclei at rest. A real collision can be too fast to stay in that state, and can eject electrons, and in a solid the neighbours change the last few eV.", "method": "All-electron calculations in PySCF, spin-unrestricted, with scalar relativity (spin-free X2C), Gaussian nuclei, density fitting and no spin–orbit coupling. The basis is Dyall's uncontracted all-electron triple-zeta one, to which we added even-tempered diffuse functions, and d and f functions in its gaps. It has no counterpoise correction. Of the functionals, r²SCAN is the main one, and only ωB97M-V has a term for dispersion.", "search": "At each distance r²SCAN searched the spins and the numbers of filled σ, π, δ and φ orbitals, in the like double-zeta basis, with real orbitals and the symmetry C2v. It moved one electron at a time, tried the neighbouring distances' configurations and orbitals, and tried opposite spins on the two atoms. The other methods ranked up to twelve of its configurations within 2 eV of its lowest, in that basis. Its own lowest few and each of theirs were then run in the triple-zeta basis, where each method gives its lowest. They all start from r²SCAN's orbitals, so they can miss a state that it puts higher or lacks, as where Hartree–Fock would part the two spins further, or slide into another of the same symmetry. No solution's stability was tested, so one may be a saddle point, and too high. For each free atom, up to eight within 2 eV were run in every method. A d-block atom was also run from every high-spin filling of its s and d orbitals, and of their hybrids. Under about 100 eV, Hartree–Fock then made a like search of its own for the pair, and gives the lower of its two results. MP2 and CCSD(T) weren't run on that search's states.", "correlated_methods": "CCSD(T) is unrestricted MP2 in the triple-zeta basis, plus the difference between CCSD(T) and MP2 in the double-zeta one, without its highest empty orbitals. For the pair it's the lowest over the configurations that are lowest in r²SCAN, ωB97M-V or MP2. A run with an amplitude over 0.6 has broken down, and isn't counted, for the pair or for an atom. CCSD(T) also needs the same Hartree–Fock determinant in both bases. So under 100 eV it isn't given where a jump in the difference between their MP2 correlation energies suggests otherwise, as at about 0.2% of points. MP2 and CCSD(T) correlate the outer 27 of the 57 electrons, and are given only at distances where a gap still lies between those and the rest. In MP2 tests of four heavy pairs that freeze shallow shells, that raised the repulsion by up to 4% at 20 to 110 eV, and by up to 16% at a few eV.", "formulas": "ZBL, Kr–C and Molière aren't calculations of this pair. They're the general screened Coulomb formulas that simulators of sputtering and implantation use, with the last two on Firsov's screening length, as in SDTrimSP's manual (Mutzke et al., report IPP 2019-02).", "numerical_checks": "A sample of 89 pairs was searched again, about twice as widely. Atoms with open d shells are the hardest to search, and there is one such atom in 39 of those pairs, and two in 14. Of the sample's 1845 distances, the second search was over 0.05 eV lower at 5 (at worst by 0.08 eV, for Mg–La at 2.2 Å, or 4% of its energy of 2.11 eV), and the first at 4 (at worst by 0.12 eV, for Br–Zr at 2 Å, or 7.1% of its energy of -1.67 eV). At 24 test geometries of 12 pairs, a much finer grid, exact integrals on the same density, and dropping fewer nearly dependent functions each moved r²SCAN's repulsion by at most 0.004 eV, and at most 0.7%.", "lab_check": "This sort of pair hasn't been checked against measurements, which we have only for pairs of noble gases. Pairs of noble gases missed our check against 26 curves of 14 pairs, which were fitted to the scattering of fast beams between 1954 and 1974, and mostly come from one review (Leonas, Sov. Phys. Usp. 15, 266 (1973)). At the middles of those curves, from 0.4 to 78 eV, r²SCAN's closest approach is off by a mean 5.4% (the mark was 5%, the signed mean is +3.7% and the worst 13%), CCSD(T)'s by 5.4% and the ZBL formula's by 9.7%. In its changes between pairs, of a mean 0.61 Å, r²SCAN is off by 21% (the mark was a third), with the right sign in 219 of the 222 over 0.1 Å.", "free_atoms_in_r²SCAN": {"F": {"spin": 1, "highest_filled_level_eV": -10.77}, "Cd": {"spin": 0, "highest_filled_level_eV": -5.84}}, "energies_eV": [{"distance_Å": 0.2, "r²SCAN": 8069.9, "LDA": 8056.0, "PBE0": 8068.4, "ωB97M-V": 8071.3, "Hartree–Fock": 8081.1, "MP2": 8076.3, "CCSD(T)": 8077.2, "ZBL": 8003.2, "Kr–C": 7868.5, "Molière": 7629.9}, {"distance_Å": 0.25, "r²SCAN": 4974.5, "LDA": 4963.3, "PBE0": 4973.2, "ωB97M-V": 4975.5, "Hartree–Fock": 4981.4, "MP2": 4978.4, "CCSD(T)": 4979.1, "ZBL": 4966.8, "Kr–C": 4922.0, "Molière": 4867.9}, {"distance_Å": 0.3, "r²SCAN": 3250.9, "LDA": 3241.1, "PBE0": 3250.0, "ωB97M-V": 3251.9, "Hartree–Fock": 3256.6, "MP2": 3253.6, "CCSD(T)": 3254.2, "ZBL": 3260.3, "Kr–C": 3257.5, "Molière": 3315.9}, {"distance_Å": 0.35, "r²SCAN": 2243.8, "LDA": 2234.9, "PBE0": 2243.1, "ωB97M-V": 2244.9, "Hartree–Fock": 2249.4, "MP2": 2246.1, "CCSD(T)": 2246.7, "ZBL": 2230.9, "Kr–C": 2243.7, "Molière": 2364.6}, {"distance_Å": 0.4, "r²SCAN": 1614.1, "LDA": 1606.3, "PBE0": 1613.5, "ωB97M-V": 1615.1, "Hartree–Fock": 1619.4, "MP2": 1616.6, "CCSD(T)": 1616.8, "ZBL": 1576.9, "Kr–C": 1592.7, "Molière": 1742.5}, {"distance_Å": 0.45, "r²SCAN": 1180.0, "LDA": 1173.3, "PBE0": 1179.2, "ωB97M-V": 1180.7, "Hartree–Fock": 1183.2, "MP2": 1182.0, "CCSD(T)": 1181.9, "ZBL": 1144.2, "Kr–C": 1158.1, "Molière": 1315.3}, {"distance_Å": 0.5, "r²SCAN": 865.5, "LDA": 859.7, "PBE0": 864.6, "ωB97M-V": 865.9, "Hartree–Fock": 867.5, "MP2": 866.7, "CCSD(T)": 866.6, "ZBL": 848.3, "Kr–C": 859.0, "Molière": 1010.7}, {"distance_Å": 0.6, "r²SCAN": 479.7, "LDA": 475.0, "PBE0": 479.1, "ωB97M-V": 479.9, "Hartree–Fock": 481.8, "MP2": 480.4, "CCSD(T)": 480.4, "ZBL": 490.7, "Kr–C": 495.9, "Molière": 619.9}, {"distance_Å": 0.7, "r²SCAN": 279.8, "LDA": 275.9, "PBE0": 279.5, "ωB97M-V": 280.1, "Hartree–Fock": 282.8, "MP2": 280.3, "CCSD(T)": 280.8, "ZBL": 299.0, "Kr–C": 301.1, "Molière": 393.5}, {"distance_Å": 0.8, "r²SCAN": 169.9, "LDA": 166.8, "PBE0": 169.7, "ωB97M-V": 170.3, "Hartree–Fock": 172.6, "MP2": 170.4, "CCSD(T)": 170.8, "ZBL": 189.3, "Kr–C": 190.0, "Molière": 255.7}, {"distance_Å": 0.9, "r²SCAN": 105.8, "LDA": 103.2, "PBE0": 105.7, "ωB97M-V": 106.2, "Hartree–Fock": 108.2, "MP2": 106.3, "CCSD(T)": 106.7, "ZBL": 123.5, "Kr–C": 123.5, "Molière": 168.9}, {"distance_Å": 1.0, "r²SCAN": 66.74, "LDA": 64.42, "PBE0": 66.67, "ωB97M-V": 67.16, "Hartree–Fock": 69.13, "MP2": 67.04, "CCSD(T)": 67.48, "ZBL": 82.51, "Kr–C": 82.16, "Molière": 113.1}, {"distance_Å": 1.1, "r²SCAN": 41.12, "LDA": 38.93, "PBE0": 41.11, "ωB97M-V": 41.48, "Hartree–Fock": 43.75, "MP2": 41.03, "CCSD(T)": 41.67, "ZBL": 56.25, "Kr–C": 55.65, "Molière": 76.47}, {"distance_Å": 1.2, "r²SCAN": 24.2, "LDA": 22.38, "PBE0": 24.29, "ωB97M-V": 24.54, "Hartree–Fock": 26.58, "MP2": 24.09, "CCSD(T)": 24.68, "ZBL": 39.02, "Kr–C": 38.22, "Molière": 52.14}, {"distance_Å": 1.3, "r²SCAN": 13.35, "LDA": 11.85, "PBE0": 13.5, "ωB97M-V": 13.66, "Hartree–Fock": 15.39, "MP2": 13.3, "CCSD(T)": 13.78, "ZBL": 27.5, "Kr–C": 26.55, "Molière": 35.81}, {"distance_Å": 1.4, "r²SCAN": 6.523, "LDA": 5.286, "PBE0": 6.713, "ωB97M-V": 6.785, "Hartree–Fock": 8.257, "MP2": 6.544, "CCSD(T)": 6.919, "ZBL": 19.66, "Kr–C": 18.61, "Molière": 24.74}, {"distance_Å": 1.5, "r²SCAN": 2.322, "LDA": 1.292, "PBE0": 2.531, "ωB97M-V": 2.545, "Hartree–Fock": 3.824, "MP2": 2.394, "CCSD(T)": 2.693, "ZBL": 14.24, "Kr–C": 13.14, "Molière": 17.17}, {"distance_Å": 1.6, "r²SCAN": -0.19, "LDA": -1.064, "PBE0": 0.03, "ωB97M-V": 0.001, "Hartree–Fock": 1.159, "MP2": -0.083, "CCSD(T)": 0.167, "ZBL": 10.44, "Kr–C": 9.329, "Molière": 11.98}, {"distance_Å": 1.8, "r²SCAN": -2.385, "LDA": -3.062, "PBE0": -2.156, "ωB97M-V": -2.234, "Hartree–Fock": -1.177, "MP2": -2.226, "CCSD(T)": -2.032, "ZBL": 5.8, "Kr–C": 4.772, "Molière": 5.893}], "closest_approach": {"about": "The turning point of a head-on collision with that energy in the centre-of-mass frame, by interpolating each method's energies.", "values": [{"energy_eV": 1, "distance_Å": {"r²SCAN": 1.545, "LDA": 1.51, "PBE0": 1.554, "ωB97M-V": 1.553, "Hartree–Fock": 1.608, "MP2": 1.549, "CCSD(T)": 1.56, "ZBL": 2.484, "Kr–C": 2.282, "Molière": 2.315}, "formulas'_errors_in_%_of_r²SCAN's_distance": {"ZBL": 60.7, "Kr–C": 47.7, "Molière": 49.8}, "of_the_methods_but_Hartree–Fock": {"spread_in_%_of_r²SCAN's_distance": 3.2, "against_ZBL": "all stop the atoms closer together"}}, {"energy_eV": 3, "distance_Å": {"r²SCAN": 1.48, "LDA": 1.451, "PBE0": 1.486, "ωB97M-V": 1.486, "Hartree–Fock": 1.526, "MP2": 1.482, "CCSD(T)": 1.491, "ZBL": 2.041, "Kr–C": 1.941, "Molière": 1.994}, "formulas'_errors_in_%_of_r²SCAN's_distance": {"ZBL": 37.9, "Kr–C": 31.2, "Molière": 34.7}, "of_the_methods_but_Hartree–Fock": {"spread_in_%_of_r²SCAN's_distance": 2.7, "against_ZBL": "all stop the atoms closer together"}}, {"energy_eV": 10, "distance_Å": {"r²SCAN": 1.343, "LDA": 1.324, "PBE0": 1.346, "ωB97M-V": 1.347, "Hartree–Fock": 1.371, "MP2": 1.343, "CCSD(T)": 1.349, "ZBL": 1.614, "Kr–C": 1.58, "Molière": 1.651}, "formulas'_errors_in_%_of_r²SCAN's_distance": {"ZBL": 20.2, "Kr–C": 17.6, "Molière": 22.9}, "of_the_methods_but_Hartree–Fock": {"spread_in_%_of_r²SCAN's_distance": 1.9, "against_ZBL": "all stop the atoms closer together"}}, {"energy_eV": 30, "distance_Å": {"r²SCAN": 1.161, "LDA": 1.148, "PBE0": 1.161, "ωB97M-V": 1.163, "Hartree–Fock": 1.176, "MP2": 1.16, "CCSD(T)": 1.164, "ZBL": 1.275, "Kr–C": 1.266, "Molière": 1.348}, "formulas'_errors_in_%_of_r²SCAN's_distance": {"ZBL": 9.8, "Kr–C": 9.1, "Molière": 16.1}, "of_the_methods_but_Hartree–Fock": {"spread_in_%_of_r²SCAN's_distance": 1.3, "against_ZBL": "all stop the atoms closer together"}}, {"energy_eV": 100, "distance_Å": {"r²SCAN": 0.912, "LDA": 0.907, "PBE0": 0.912, "ωB97M-V": 0.913, "Hartree–Fock": 0.917, "MP2": 0.913, "CCSD(T)": 0.914, "ZBL": 0.952, "Kr–C": 0.951, "Molière": 1.031}, "formulas'_errors_in_%_of_r²SCAN's_distance": {"ZBL": 4.3, "Kr–C": 4.3, "Molière": 13.0}, "of_the_methods_but_Hartree–Fock": {"spread_in_%_of_r²SCAN's_distance": 0.8, "against_ZBL": "all stop the atoms closer together"}}, {"energy_eV": 300, "distance_Å": {"r²SCAN": 0.687, "LDA": 0.684, "PBE0": 0.686, "ωB97M-V": 0.687, "Hartree–Fock": 0.688, "MP2": 0.687, "CCSD(T)": 0.687, "ZBL": 0.699, "Kr–C": 0.701, "Molière": 0.762}, "formulas'_errors_in_%_of_r²SCAN's_distance": {"ZBL": 1.9, "Kr–C": 2.1, "Molière": 11.0}, "of_the_methods_but_Hartree–Fock": {"spread_in_%_of_r²SCAN's_distance": 0.5, "against_ZBL": "all stop the atoms closer together"}}, {"energy_eV": 1000, "distance_Å": {"r²SCAN": 0.4766, "LDA": 0.4756, "PBE0": 0.4765, "ωB97M-V": 0.4767, "Hartree–Fock": 0.477, "MP2": 0.4769, "CCSD(T)": 0.4768, "ZBL": 0.4721, "Kr–C": 0.4742, "Molière": 0.502}, "formulas'_errors_in_%_of_r²SCAN's_distance": {"ZBL": -0.9, "Kr–C": -0.5, "Molière": 5.3}, "of_the_methods_but_Hartree–Fock": {"spread_in_%_of_r²SCAN's_distance": 0.3, "against_ZBL": "all stop the atoms farther apart"}}, {"energy_eV": 3000, "distance_Å": {"r²SCAN": 0.3103, "LDA": 0.3099, "PBE0": 0.3103, "ωB97M-V": 0.3103, "Hartree–Fock": 0.3105, "MP2": 0.3104, "CCSD(T)": 0.3104, "ZBL": 0.3106, "Kr–C": 0.3107, "Molière": 0.3142}, "formulas'_errors_in_%_of_r²SCAN's_distance": {"ZBL": 0.1, "Kr–C": 0.1, "Molière": 1.3}, "of_the_methods_but_Hartree–Fock": {"spread_in_%_of_r²SCAN's_distance": 0.2, "against_ZBL": "all stop the atoms closer together"}}]}, "momentum_transfer_cross_section": {"about": "The classical scattering integral of 1 − cos θ over the impact area, at that energy in the centre-of-mass frame, by our own quadrature. A calculated curve counts only where it's positive, so the pair's attraction is left out. The nuclear stopping is the energy that the moving atom loses to one at rest, integrated over the impact area, and so is that area times half its loss in a head-on collision. It's for the elements' mean masses, and leaves out electronic stopping.", "values": [{"energy_eV": 100, "area_Å²": {"r²SCAN": 3.11, "LDA": 3.07, "PBE0": 3.11, "ωB97M-V": 3.12, "Hartree–Fock": 3.16, "MP2": 3.11, "CCSD(T)": 3.12, "ZBL": 3.42, "Kr–C": 3.41, "Molière": 3.97}, "formulas'_errors_in_%_of_r²SCAN's_area": {"ZBL": 9.8, "Kr–C": 9.7, "Molière": 27.4}, "nuclear_stopping": {"F on Cd": {"energy_in_the_laboratory_eV": 117, "eV_Å²": {"r²SCAN": 90.0, "ZBL": 98.8}}, "Cd on F": {"energy_in_the_laboratory_eV": 692, "eV_Å²": {"r²SCAN": 532.0, "ZBL": 585.0}}}}, {"energy_eV": 300, "area_Å²": {"r²SCAN": 1.83, "LDA": 1.81, "PBE0": 1.83, "ωB97M-V": 1.83, "Hartree–Fock": 1.84, "MP2": 1.83, "CCSD(T)": 1.83, "ZBL": 1.91, "Kr–C": 1.92, "Molière": 2.28}, "formulas'_errors_in_%_of_r²SCAN's_area": {"ZBL": 4.5, "Kr–C": 4.9, "Molière": 24.5}, "nuclear_stopping": {"F on Cd": {"energy_in_the_laboratory_eV": 351, "eV_Å²": {"r²SCAN": 159.0, "ZBL": 166.0}}, "Cd on F": {"energy_in_the_laboratory_eV": 2075, "eV_Å²": {"r²SCAN": 939.0, "ZBL": 982.0}}}}, {"energy_eV": 1000, "area_Å²": {"r²SCAN": 0.917, "LDA": 0.913, "PBE0": 0.916, "ωB97M-V": 0.917, "Hartree–Fock": 0.919, "MP2": 0.918, "CCSD(T)": 0.918, "ZBL": 0.915, "Kr–C": 0.923, "Molière": 1.07}, "formulas'_errors_in_%_of_r²SCAN's_area": {"ZBL": -0.2, "Kr–C": 0.6, "Molière": 16.5}, "nuclear_stopping": {"F on Cd": {"energy_in_the_laboratory_eV": 1169, "eV_Å²": {"r²SCAN": 265.0, "ZBL": 265.0}}, "Cd on F": {"energy_in_the_laboratory_eV": 6917, "eV_Å²": {"r²SCAN": 1570.0, "ZBL": 1570.0}}}}, {"energy_eV": 3000, "area_Å²": {"r²SCAN": 0.425, "LDA": 0.424, "PBE0": 0.425, "ωB97M-V": 0.426, "Hartree–Fock": 0.426, "MP2": 0.426, "CCSD(T)": 0.426, "ZBL": 0.419, "Kr–C": 0.422, "Molière": 0.454}, "formulas'_errors_in_%_of_r²SCAN's_area": {"ZBL": -1.4, "Kr–C": -0.8, "Molière": 6.6}, "nuclear_stopping": {"F on Cd": {"energy_in_the_laboratory_eV": 3507, "eV_Å²": {"r²SCAN": 369.0, "ZBL": 364.0}}, "Cd on F": {"energy_in_the_laboratory_eV": 20751, "eV_Å²": {"r²SCAN": 2180.0, "ZBL": 2150.0}}}}]}, "electronic_states": {"about": "In r²SCAN. The screening is the energy as a share of the bare nuclei's repulsion. The spin is the excess of electrons with one spin over those with the other, or 2S. Where S² is well over S(S + 1), the determinant mixes several spin states, and its spin needn't be the true ground state's. Other methods' spins are given where their lowest configuration's differs. A dipole is positive if the second atom's end is. The next configuration's energy is over the lowest's, and is given only where one that was run lies within 1 eV. It has to differ in its numbers of σ, π, δ or φ electrons, or of doubly filled orbitals.", "values": [{"distance_Å": 0.2, "screening": 0.259, "electrons": "24 σ, 25 π, 8 δ", "spin": 1, "S²": 0.76, "highest_filled_level_eV": -4.84, "dipole_D": -1.64, "spin_in_other_methods": {"Hartree–Fock": 3}, "next_configuration_eV": 0.24, "starts_tried": 10}, {"distance_Å": 0.25, "screening": 0.2, "electrons": "23 σ, 26 π, 8 δ", "spin": 3, "S²": 3.75, "highest_filled_level_eV": -4.99, "dipole_D": -1.09, "spin_in_other_methods": {"LDA": 1, "PBE0": 1, "ωB97M-V": 1, "MP2": 1, "CCSD(T)": 1}, "next_configuration_eV": 0.08, "starts_tried": 10}, {"distance_Å": 0.3, "screening": 0.157, "electrons": "23 σ, 26 π, 8 δ", "spin": 3, "S²": 3.75, "highest_filled_level_eV": -4.89, "dipole_D": -1.38, "spin_in_other_methods": {"LDA": 1, "PBE0": 1, "ωB97M-V": 1, "MP2": 1, "CCSD(T)": 1}, "next_configuration_eV": 0.01, "starts_tried": 9}, {"distance_Å": 0.35, "screening": 0.126, "electrons": "24 σ, 25 π, 8 δ", "spin": 1, "S²": 0.76, "highest_filled_level_eV": -4.25, "dipole_D": -2.87, "spin_in_other_methods": {"Hartree–Fock": 3}, "next_configuration_eV": 0.26, "starts_tried": 10}, {"distance_Å": 0.4, "screening": 0.104, "electrons": "24 σ, 25 π, 8 δ", "spin": 1, "S²": 0.76, "highest_filled_level_eV": -3.65, "dipole_D": -3.14, "starts_tried": 9}, {"distance_Å": 0.45, "screening": 0.0854, "electrons": "24 σ, 25 π, 8 δ", "spin": 1, "S²": 0.76, "highest_filled_level_eV": -3.4, "dipole_D": -1.52, "next_configuration_eV": 0.29, "starts_tried": 9}, {"distance_Å": 0.5, "screening": 0.0696, "electrons": "24 σ, 25 π, 8 δ", "spin": 1, "S²": 0.76, "highest_filled_level_eV": -3.64, "dipole_D": -0.81, "next_configuration_eV": 0.85, "starts_tried": 8}, {"distance_Å": 0.6, "screening": 0.0463, "electrons": "24 σ, 25 π, 8 δ", "spin": 1, "S²": 0.75, "highest_filled_level_eV": -3.27, "dipole_D": -1.16, "next_configuration_eV": 0.91, "starts_tried": 7}, {"distance_Å": 0.7, "screening": 0.0315, "electrons": "24 σ, 25 π, 8 δ", "spin": 1, "S²": 0.76, "highest_filled_level_eV": -2.59, "dipole_D": -1.66, "next_configuration_eV": 0.51, "starts_tried": 6}, {"distance_Å": 0.8, "screening": 0.0218, "electrons": "24 σ, 25 π, 8 δ", "spin": 1, "S²": 0.76, "highest_filled_level_eV": -2.44, "dipole_D": -1.89, "next_configuration_eV": 0.65, "starts_tried": 6}, {"distance_Å": 0.9, "screening": 0.0153, "electrons": "24 σ, 25 π, 8 δ", "spin": 1, "S²": 0.76, "highest_filled_level_eV": -2.34, "dipole_D": -1.81, "next_configuration_eV": 0.79, "starts_tried": 6}, {"distance_Å": 1.0, "screening": 0.0107, "electrons": "24 σ, 25 π, 8 δ", "spin": 1, "S²": 0.75, "highest_filled_level_eV": -2.24, "dipole_D": -1.48, "next_configuration_eV": 0.35, "starts_tried": 6}, {"distance_Å": 1.1, "screening": 0.00727, "electrons": "25 σ, 24 π, 8 δ", "spin": 1, "S²": 0.75, "highest_filled_level_eV": -2.42, "dipole_D": -3.84, "starts_tried": 6}, {"distance_Å": 1.2, "screening": 0.00467, "electrons": "25 σ, 24 π, 8 δ", "spin": 1, "S²": 0.75, "highest_filled_level_eV": -3.36, "dipole_D": -2.2, "starts_tried": 6}, {"distance_Å": 1.3, "screening": 0.00279, "electrons": "25 σ, 24 π, 8 δ", "spin": 1, "S²": 0.75, "highest_filled_level_eV": -4.1, "dipole_D": -1.04, "starts_tried": 6}, {"distance_Å": 1.4, "screening": 0.00147, "electrons": "25 σ, 24 π, 8 δ", "spin": 1, "S²": 0.75, "highest_filled_level_eV": -4.61, "dipole_D": -0.14, "starts_tried": 6}, {"distance_Å": 1.5, "screening": 0.00056, "electrons": "25 σ, 24 π, 8 δ", "spin": 1, "S²": 0.75, "highest_filled_level_eV": -4.99, "dipole_D": 0.6, "starts_tried": 5}, {"distance_Å": 1.6, "screening": -4.88e-05, "electrons": "25 σ, 24 π, 8 δ", "spin": 1, "S²": 0.75, "highest_filled_level_eV": -5.28, "dipole_D": 1.26, "starts_tried": 5}, {"distance_Å": 1.8, "screening": -0.00069, "electrons": "25 σ, 24 π, 8 δ", "spin": 1, "S²": 0.75, "highest_filled_level_eV": -5.75, "dipole_D": 2.45, "starts_tried": 5}]}, "convergence_with_the_basis": [{"distance_Å": 0.3, "r²SCAN_eV": {"double_zeta": 3272.2, "triple_zeta": 3250.9, "quadruple_zeta": 3249.0}, "triple_over_quadruple_in_%": 0.1}, {"distance_Å": 0.7, "r²SCAN_eV": {"double_zeta": 285.1, "triple_zeta": 279.8, "quadruple_zeta": 278.9}, "triple_over_quadruple_in_%": 0.3}, {"distance_Å": 1.2, "r²SCAN_eV": {"double_zeta": 24.51, "triple_zeta": 24.2, "quadruple_zeta": 24.17}, "triple_over_quadruple_in_%": 0.1}, {"distance_Å": 1.5, "r²SCAN_eV": {"double_zeta": 2.395, "triple_zeta": 2.322, "quadruple_zeta": 2.319}, "triple_over_quadruple_in_%": 0.1}], "against_VASP": {"about": "How close VASP's PAW files can come. These are other runs than those above: r²SCAN without spin and with Fermi smearing of 0.3 eV, for the pair and its atoms, so that both codes treat spin and occupations alike. The values are free energies. VASP had its PBE-made files, a cubic box of 11 Å and the stated cutoff. Its error is against PySCF with all electrons, and includes those of its frozen cores, its overlapping spheres, its cutoff and its box, and that of PySCF's basis. The box's reached 3.5% in tests with Cs, at 3 eV. VASP's error is given as a percentage only where the all-electron repulsion is over 3 eV. A null is a run that didn't converge or finish, as VASP's may not where its spheres overlap far.", "values": [{"distance_Å": 0.8, "all_electrons_eV": 169.0, "VASP_eV": {"F and Cd at 400 eV": 197.7, "F_h_GW and Cd_sv_GW at 900 eV": 187.6}, "error_in_%": {"F and Cd at 400 eV": 17.0, "F_h_GW and Cd_sv_GW at 900 eV": 11.0}}, {"distance_Å": 0.9, "all_electrons_eV": 105.0, "VASP_eV": {"F and Cd at 400 eV": 123.1, "F_h_GW and Cd_sv_GW at 900 eV": 111.9}, "error_in_%": {"F and Cd at 400 eV": 17.3, "F_h_GW and Cd_sv_GW at 900 eV": 6.6}}, {"distance_Å": 1.0, "all_electrons_eV": 65.86, "VASP_eV": {"F and Cd at 400 eV": 75.61, "F_h_GW and Cd_sv_GW at 900 eV": 68.5}, "error_in_%": {"F and Cd at 400 eV": 14.8, "F_h_GW and Cd_sv_GW at 900 eV": 4.0}}, {"distance_Å": 1.1, "all_electrons_eV": 40.55, "VASP_eV": {"F and Cd at 400 eV": 45.48, "F_h_GW and Cd_sv_GW at 900 eV": 41.46}, "error_in_%": {"F and Cd at 400 eV": 12.2, "F_h_GW and Cd_sv_GW at 900 eV": 2.2}}, {"distance_Å": 1.2, "all_electrons_eV": 23.73, "VASP_eV": {"F and Cd at 400 eV": 26.5, "F_h_GW and Cd_sv_GW at 900 eV": 24.03}, "error_in_%": {"F and Cd at 400 eV": 11.7, "F_h_GW and Cd_sv_GW at 900 eV": 1.2}}, {"distance_Å": 1.3, "all_electrons_eV": 12.89, "VASP_eV": {"F and Cd at 400 eV": 14.6, "F_h_GW and Cd_sv_GW at 900 eV": 13.0}, "error_in_%": {"F and Cd at 400 eV": 13.3, "F_h_GW and Cd_sv_GW at 900 eV": 0.8}}, {"distance_Å": 1.4, "all_electrons_eV": 6.062, "VASP_eV": {"F and Cd at 400 eV": 7.156, "F_h_GW and Cd_sv_GW at 900 eV": 6.115}, "error_in_%": {"F and Cd at 400 eV": 18.0, "F_h_GW and Cd_sv_GW at 900 eV": 0.9}}, {"distance_Å": 1.5, "all_electrons_eV": 1.85, "VASP_eV": {"F and Cd at 400 eV": 2.539, "F_h_GW and Cd_sv_GW at 900 eV": 1.882}}, {"distance_Å": 1.6, "all_electrons_eV": -0.674, "VASP_eV": {"F and Cd at 400 eV": -0.251, "F_h_GW and Cd_sv_GW at 900 eV": -0.65}}, {"distance_Å": 1.8, "all_electrons_eV": -2.896, "VASP_eV": {"F and Cd at 400 eV": -2.735, "F_h_GW and Cd_sv_GW at 900 eV": -2.879}}, {"distance_Å": 2.0, "all_electrons_eV": -3.336, "VASP_eV": {"F and Cd at 400 eV": -3.272, "F_h_GW and Cd_sv_GW at 900 eV": -3.321}}]}, "run_times": ["a free atom's levels in PySCF, in r²SCAN and then Hartree–Fock, to choose its frozen core, 2 runs (1 atoms): 3 s each on 16 vCPUs (AMD EPYC).", "all-electron runs of a free atom in PySCF: a search of its configurations in r²SCAN, and then LDA, PBE0, ωB97M-V, Hartree–Fock, MP2 and CCSD(T), 2 runs (1 atoms): 6 to 22 s each on 16 vCPUs (AMD EPYC).", "all-electron runs of the pair at each distance in PySCF: a search of its configurations in r²SCAN, and then LDA, PBE0, ωB97M-V, Hartree–Fock, MP2 and CCSD(T) (2 atoms): 1,124 s on 32 vCPUs (AMD EPYC).", "a search of the pair's configurations, in all-electron Hartree–Fock in PySCF (2 atoms): 121 s on 16 vCPUs (AMD EPYC).", "all-electron r²SCAN single points without spin in PySCF, of the pair and its atoms (2 atoms): 56 s on 16 vCPUs (AMD EPYC)."]}